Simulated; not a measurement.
{"formula": "AgS2", "space_group": "Cc", "property": "refractive index and optical absorption", "method": {"name": "r²SCAN by independent particles, moved to HSE06's gap, without excitons, local fields, phonons or spin–orbit coupling", "program": "dft", "known_error": "In our tests on 54 crystals with direct gaps over 1.2 eV, it missed the refractive index measured below the gap by 3% on average, while Abbe numbers were about a quarter too high, and absorption near the edge was often only half the measured."}, "notes": ["Local fields, which are strong in a molecule or a molecular ion, would lower the index most along its bonds, and can halve the birefringence.", "The onsets share the error of HSE06's gap. In our tests on 80 compounds of Cu or Ag, HSE06 missed the measured gap by 0.35 eV on average, and was usually too narrow.", "The remaining notes are on the crystal's structure and ground state.", "r²SCAN puts Cu's and Ag's filled d levels too high, so such a compound's gap is typically 0.6 to 1.1 eV too narrow, and can close."], "caution": "The crystal's structure or ground state is in some doubt; see the notes after the results.", "values": {"refractive_index_at_long_wavelengths": 2.56, "electronic_permittivity": 6.57, "refractive_index_at_589_nm": 2.79, "refractive_index_at_589_nm_by_polarisation": {"nearly perpendicular to the ab plane": 2.52, "along b": 2.91, "at 5° from a": 2.92}, "birefringence_at_long_wavelengths": 0.293, "birefringence_at_589_nm": 0.401, "abbe_number": null, "onset_of_direct_absorption_at_1_per_μm_eV": 2.76, "onset_above_band_gap_eV": 0.15, "onset_of_direct_absorption_at_10_per_μm_eV": 3.04, "direct_absorption_at_589_nm_per_μm": 0, "efficiency_of_an_ideal_solar_cell_0.5_μm_thick_by_direct_absorption_percent": 8.2}, "structure": {"cell": {"a": 6.387, "b": 11.119, "c": 7.864, "beta": 111.32}, "sites": [["Ag", "4a", 0, 0.0403, 0], ["Ag", "4a", 0.0348, 0.3029, 0.548], ["S", "4a", 0.0312, 0.3655, 0.0825], ["S", "4a", 0.3825, 0.3811, 0.1823], ["S", "4a", 0.4258, 0.0135, 0.1821], ["S", "4a", 0.4682, 0.2767, 0.7259]], "relaxed_in": "r²SCAN", "starting_structure": "a calculated one from the Open Quantum Materials Database"}, "ground_state": {"method": "r²SCAN", "program": "dft", "energy_above_hull_meV_per_atom": 75, "magnetic_order": "none"}, "notes_on_the_results": {"notes": ["Every transition is moved up by 0.76 eV, which makes the least direct gap 2.62 eV, as in HSE06. That is also its band gap, to within 0.02 eV.", "The transition across r²SCAN's least direct gap, at Γ, is weak: its Kane energy 2|p|²/m is 0.57 eV, as a mean over polarisations. The first transition at that point whose mean Kane energy is 1 eV or more lies 0.17 eV higher.", "Some polarisation reaches 1 per μm at 2.66 eV, and at 2.90 eV all of them do, a spread of 0.24 eV. The first polarisation lies at 6° from a and the last nearly perpendicular to the ab plane, 79° apart.", "Up to 10 eV, the mean ε₂, smoothed by 0.1 eV, has peaks of 8.0 at 4.4 eV, 6.2 at 7.0 eV and 7.7 at 9.4 eV.", "The mean index rises by 0.2512 from 656 to 486 nm, for an Abbe number of 7.1, which doesn't count, since the crystal absorbs at or near those wavelengths.", "Sunlight (AM1.5G) offers 4.9 mA/cm² above the band gap of 2.61 eV, of which a film 500 nm thick on a mirror, with no reflection at its front, absorbs 3.8. With only the radiative loss of a perfect absorber with that gap, a film's efficiency would be 8.2%.", "The remaining notes are on the crystal's structure and ground state.", "The crystal lies 75 meV per atom above another structure of this formula, one built by analogy in space group Pa-3."]}, "run_times": {"this_property": ["HSE06 single point with band energies (12 atoms, 36 k-points, bands at 6 k-points): 28 s on 16 vCPUs (AMD EPYC).", "r²SCAN single point with independent-particle optics (12 atoms, 80 k-points, 112 bands, k·p interpolation between the k-points): 70 s on 4 vCPUs (AMD EPYC).", "r²SCAN single point with independent-particle optics (12 atoms, 80 k-points, 1 k-point for the optics, 21 empty bands): 26 s on 4 vCPUs (AMD EPYC).", "Together these used 14 vCPU-minutes."]}}